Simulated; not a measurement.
{"formula": "Ag2CrO4", "space_group": "Pnma", "property": "an insulator's gap by self-consistent GW, with excitons in the screening", "method": {"name": "QSGW with the vertex, starting from the crystal as relaxed in r²SCAN", "program": "VASP 6.6.1; our DFT code", "as_run": ["QSGW with the vertex, by VASP on top of our DFT code's G₀W₀, on the structure that r²SCAN relaxed in our DFT code, without spin–orbit coupling or phonons. Starting from HSE06, the levels and orbitals are iterated in both G and the screening, first plainly and then with the attraction between electrons and holes in the screening."], "in_general": "Quasiparticle self-consistent GW, with a vertex that adds the attraction between electrons and holes to its screening, and so removes most of plain QSGW's excess. A like method missed measured gaps by 0.3 eV on average over 101 crystals (Großmann and colleagues, 2025). Spin–orbit coupling and phonons, which both narrow gaps, are left out. Our DFT code calculates the first step and VASP the further cycles. Our own scripts extrapolate the first step in plane waves and k-points, add the cycles' change, corrected for their coarse mesh, and interpolate onto denser bands.", "caveats": ["The vertex's step is from 4 k-points, with 104 filled bands and 24 empty ones. The numerical error is about ±0.43 eV, its largest part from the vertex's bands and cycles."]}, "notes": ["QSGW with the vertex, by VASP on top of our DFT code's G₀W₀, on the structure that r²SCAN relaxed in our DFT code, without spin–orbit coupling or phonons. Starting from HSE06, the levels and orbitals are iterated in both G and the screening, first plainly and then with the attraction between electrons and holes in the screening.", "The attraction between electrons and holes makes the electrons screen more strongly, and that is what narrows the gap."], "structure": {"cell": {"a": 10.028, "b": 6.942, "c": 5.51}, "sites": [["Ag", "4a", 0, 0, 0], ["Ag", "4c", 0.1355, 0.25, 0.5086], ["Cr", "4c", 0.3176, 0.25, 0.0223], ["O", "4c", 0.1534, 0.25, 0.0782], ["O", "4c", 0.3496, 0.25, 0.729], ["O", "8d", 0.1152, 0.5566, 0.6482]], "relaxed_in": "r²SCAN", "starting_structure": "a measured one from the Crystallography Open Database"}, "values": {"band_gap_by_QSGW_with_the_vertex_in_eV": null, "least_direct_gap_by_QSGW_with_the_vertex_in_eV": null}, "notes_on_the_results": {"notes": ["Band gap by QSGW with the vertex: not settled. It is roughly 2.8 eV, but the error is too large to count it.", "Between the two edge states HSE06 gives a gap of 2.48 eV, one step of GW from it gives 2.67, QSGW gives 3.00 and QSGW with the vertex gives 2.78."]}, "run_times": {"this_calculation": ["Our DFT code, G₀W₀@HSE06 quasiparticle energies with their ground state, 2 runs (28 atoms, 1,023 bands, 100 eV screening cutoff): 40 s (8 k-points) and 83 s (16 k-points) on 16 vCPUs.", "Our DFT code, G₀W₀@r²SCAN quasiparticle energies with their ground state, 2 runs (28 atoms, 2 k-points): 32 s (1,023 bands, 100 eV screening cutoff) and 64 s (1,089 bands, 105 eV screening cutoff) on 4 vCPUs (Intel Xeon).", "Our DFT code, G₀W₀@r²SCAN quasiparticle energies with their ground state (28 atoms, 2 k-points, 1,998 bands, 165 eV screening cutoff): 59 s on 16 vCPUs (Intel Xeon).", "Our DFT code, G₀W₀@r²SCAN quasiparticle energies with their ground state (28 atoms, 2 k-points, 3,803 bands, 260 eV screening cutoff): 59 s on 60 vCPUs (Intel Xeon).", "Our DFT code, r²SCAN single point with band energies, 2 runs (28 atoms, 24 k-points): 11 s (bands at 1 k-point) and 12 s (bands at 2 k-points) on 4 vCPUs (AMD EPYC)."]}}